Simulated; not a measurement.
{"series": "Knocking Ga, kicked with any ligands of its own, off a rearranged form of amorphous InGaZnO₄ with OH, along the normal, after a modification (OH replaced by Br)", "what_changes": "the coverage, and with it the site", "about": "These values are gathered from the members' own records, and the series may have further members that aren't given here. A pair of members is compared in the methods that have both. The methods disagree on it if two put it in opposite orders, each by more than any stated margin, and it's otherwise too close to tell if one is within that margin. Signs are counted likewise. A percentage is null where the mean size is within the margin. Agreement between methods doesn't show that they're right.", "quantities": [{"quantity": "the least kick that takes it off, in eV", "methods_and_checks": ["Molecular dynamics in r²SCAN in VASP, on few k-points, with each threshold found to within 3%. Where surfaces are compared, each has one site, chosen for its few bonds to the host, and beside a foreign atom if any is. It needn't be the easiest site. A group's atoms all get the same velocity, and the threshold for a recoil of just one of them could be quite different. A sample was searched again in other functionals. Three thresholds in r²SCAN were checked against electron-beam damage. A threshold's largest part is the energy to free an atom, which was checked by 24 elements' cohesive energies, without zero-point or spin–orbit terms. In r²SCAN those are a mean of 0.36 eV (6%) off, and the differences between elements 0.51 eV (25%), of which 94% have the right sign. The three thresholds meet the marks that were set beforehand, and those differences miss theirs, of 20%. Neither check has a surface of this sort, so it's unchecked."], "members": [{"member": "none: Ga(OH) from atom 85, with 3 bonds to O", "note": "GaO(OH) leaves. Its own record lists doubts.", "r²SCAN": 16.2}, {"member": "2 in the cell, or 1.7 per nm²: GaBr from atom 85, with 3 bonds to O", "note": "The search was stopped unfinished, for want of computing time. A kick of 24.29 eV took the Ga off, as GaBrO. One of 20.04 eV didn't."}, {"member": "8 in the cell, or 6.9 per nm²: GaBr from atom 85, with 3 bonds to Br and O", "note": "A weaker kick tears the group apart, so this doesn't show how strongly its leading atom is held. It probably has to squeeze past another atom. Its own record lists doubts.", "r²SCAN": 17.6}]}, {"quantity": "the frozen removal energy, in eV", "methods_and_checks": ["In VASP, on few k-points. The energy to take the kicked atoms far away with every atom frozen, theirs and the slab's, as single points on the r²SCAN structure. The slab and the free atoms are each neutral, and each the lowest that a few starting spins led to. The other methods start from r²SCAN's electronic states, and only rVV10 has long-range dispersion. Nothing relaxes, so it's more than a desorption energy. It can't be measured."], "members": [{"member": "none: Ga(OH) from atom 85, with 3 bonds to O", "note": "Its own record lists doubts.", "r²SCAN": 8.78, "r²SCAN+rVV10": 9.08, "PBEsol": 8.54, "RPBE": 7.11, "HSE06": 8.88}, {"member": "2 in the cell, or 1.7 per nm²: GaBr from atom 85, with 3 bonds to O", "r²SCAN": 8.47, "r²SCAN+rVV10": 8.84, "PBEsol": 8.22, "RPBE": 6.68, "HSE06": 8.55}, {"member": "8 in the cell, or 6.9 per nm²: GaBr from atom 85, with 3 bonds to Br and O", "note": "Its own record lists doubts.", "r²SCAN": 7.21, "r²SCAN+rVV10": 7.62, "PBEsol": 6.95, "RPBE": 5.43, "HSE06": 7.23}], "agreement": {"margin": 0.1, "all methods": {"on_each_member's_sign": {"agree": 3, "disagree": 0}, "on_each_pair's_order": {"agree": 3, "disagree": 0}}, "r²SCAN+rVV10 against r²SCAN": {"on_each_member's_sign": {"agree": 3, "disagree": 0}, "on_each_pair's_order": {"agree": 3, "disagree": 0}, "mean_difference": 0.36, "mean_absolute_difference_as_percent_of_the_mean_size": 4.4, "mean_absolute_difference_in_changes_between_members_as_percent_of_their_mean_size": 7.0}, "PBEsol against r²SCAN": {"on_each_member's_sign": {"agree": 3, "disagree": 0}, "on_each_pair's_order": {"agree": 3, "disagree": 0}, "mean_difference": -0.25, "mean_absolute_difference_as_percent_of_the_mean_size": 3.1, "mean_absolute_difference_in_changes_between_members_as_percent_of_their_mean_size": 1.3}, "RPBE against r²SCAN": {"on_each_member's_sign": {"agree": 3, "disagree": 0}, "on_each_pair's_order": {"agree": 3, "disagree": 0}, "mean_difference": -1.75, "mean_absolute_difference_as_percent_of_the_mean_size": 21.4, "mean_absolute_difference_in_changes_between_members_as_percent_of_their_mean_size": 7.6}, "HSE06 against r²SCAN": {"on_each_member's_sign": {"agree": 3, "disagree": 0}, "on_each_pair's_order": {"agree": 3, "disagree": 0}, "mean_difference": 0.0667, "mean_absolute_difference_as_percent_of_the_mean_size": 0.8, "mean_absolute_difference_in_changes_between_members_as_percent_of_their_mean_size": 5.1}}}]}